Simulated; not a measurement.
{"formula": "Cr4ZnC2As", "space_group": "P-6m2", "property": "magnetic moments under pressure", "method": {"name": "r²SCAN, from cells of slightly less and more volume with the shape and atoms relaxed, at 0 K", "program": "dft", "known_error": "In our tests of r²SCAN on three strongly magnetic metals, the net moment's fall with pressure was within 12% of the measured one in two of them, but three times too small in YFe₂, and in 29 crystals whose d ln m/d ln V was 1 or more, another meta-GGA found no magnetic order in half, and typically differed by a factor of two in the rest."}, "notes": ["r²SCAN can give V, Cr or Mn moments that are too large, or that the real metal lacks, and may then make it far too soft. In one test, on ten metals in which a third or more of the atoms were of those elements and had at least 1 μB, three bulk moduli were 24 to 43% below the measured ones, and the rest within 18%.", "The remaining notes are on the crystal's structure and ground state.", "r²SCAN puts the magnetic metals Cr, Fe and Co too low in energy beside many of their compounds, so one that has been made can seem unstable, most of all where that element is among its competing phases.", "r²SCAN can give a metal moments that are too large, or that the real one lacks, and can choose the wrong order."], "values": {"log_moment_slope_with_log_volume": 1.22, "hydrostatic_bulk_modulus_GPa": 129}, "structure": {"cell": {"a": 3.048, "c": 11.968}, "sites": [["Cr", "2g", 0, 0, 0.3458], ["Cr", "2h", "1/3", "2/3", 0.1764], ["Zn", "1a", 0, 0, 0], ["C", "2i", "2/3", "1/3", 0.26], ["As", "1d", "1/3", "2/3", 0.5]], "relaxed_in": "r²SCAN", "starting_structure": "a calculated one from the Open Quantum Materials Database"}, "ground_state": {"method": "r²SCAN", "program": "dft", "energy_above_hull_meV_per_atom": 102, "magnetic_order": "antiferromagnetic"}, "notes_on_the_results": {"notes": ["With 2% less and more volume (steps of 0.02 in ln V), and the shape and atoms relaxed, in the same magnetic order, the pressure changes by +2.68 and −2.50 GPa, which is a bulk modulus of 129 GPa. Each 1% of volume changes a by 0.28% and c by 0.44%.", "The integral of the spin density's size, which is 1.27 μB per atom, changes by −2.56% when squeezed and by +2.33% when stretched, so d ln m/d ln V is 1.22."]}, "run_times": {"this_property": ["r²SCAN relaxation in a fixed cell, 5 runs (16 atoms, 768 k-points, spin-polarised): from 16 s (2 steps) to 68 s (4 steps) on 16 vCPUs, summing to 4.2 min."]}}